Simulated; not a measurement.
{"formula": "YBiCu2O2S2", "space_group": "P4mm", "property": "electronic permittivity and Born charges", "method": {"name": "HSE06 perturbation theory, with the ions held, on the structure from r²SCAN", "program": "dft", "known_error": "In our tests of HSE06 on 19 crystals without moments, the electronic permittivity was typically 2% from the measured one, and at worst 35% too low."}, "notes": ["The indices and the reflectance, at normal incidence, hold well below the gap and above the vibrations, and the polarisability is by Clausius and Mossotti's relation. A single permittivity is a mean over directions, and the single index and the reflectance follow from the mean electronic permittivity. The principal indices are listed lowest first, and the birefringence is their spread.", "Tensors have x along a and y in the plane of a and b, and a Born tensor is that of the atom at its site's listed position, with a row for each direction of the field. An element's sites are numbered in the structure's order.", "The structure's stability wasn't tested in HSE06.", "The values leave out spin–orbit coupling.", "The remaining notes are on the crystal's structure and ground state.", "r²SCAN binds monovalent Cu in oxides too weakly against divalent Cu and the metal, by about 0.1 eV for each Cu atom in our test against measurement. So it makes Cu₂O unstable against CuO and Cu, though the real one is stable.", "r²SCAN puts Cu's and Ag's filled d levels too high, so such a compound's gap is typically 0.6 to 1.1 eV too narrow, and can close.", "With spin–orbit coupling a gap in r²SCAN is usually too narrow, so it needn't be nearer the real one than the gap without."], "caution": "Some of these results are doubtful; see the notes after them.", "structure": {"cell": {"a": 3.826, "c": 8.506}, "sites": [["Y", "1a", 0, 0, 0], ["Bi", "1b", 0.5, 0.5, 0.285], ["Cu", "2c", 0.5, 0, 0.6555], ["O", "2c", 0.5, 0, 0.1411], ["S", "1a", 0, 0, 0.4923], ["S", "1b", 0.5, 0.5, 0.8301]], "relaxed_in": "r²SCAN", "starting_structure": "a calculated one from the Open Quantum Materials Database"}, "values": {"electronic_permittivity": 7.45, "refractive_index": 2.73, "principal_refractive_indices": [2.636, 2.775, 2.775], "birefringence": 0.139, "reflectance_below_the_gap": 0.215, "electronic_polarisability_Å3_per_formula_unit": 20.3, "electronic_permittivity_tensor": [[7.7, 0, 0], [0, 7.7, 0], [0, 0, 6.95]], "born_charges_e": [{"site": "Y", "mean": 4.52, "tensor": [[4.26, 0, 0], [0, 4.26, 0], [0, 0, 5.04]]}, {"site": "Bi", "mean": 5.25, "tensor": [[5.58, 0, 0], [0, 5.58, 0], [0, 0, 4.59]]}, {"site": "Cu", "mean": 0.87, "tensor": [[1.01, 0, 0], [0, 0.95, 0], [0, 0, 0.64]]}, {"site": "O", "mean": -3.25, "tensor": [[-2.56, 0, 0], [0, -3.89, 0], [0, 0, -3.3]]}, {"site": "S1", "mean": -2.52, "tensor": [[-2.67, 0, 0], [0, -2.67, 0], [0, 0, -2.23]]}, {"site": "S2", "mean": -2.48, "tensor": [[-2.68, 0, 0], [0, -2.68, 0], [0, 0, -2.08]]}]}, "ground_state": {"method": "r²SCAN", "program": "dft", "energy_above_hull_meV_per_atom": 25, "magnetic_order": "none"}, "notes_on_the_results": {"notes": ["Those differ slightly, which adds to the error of any difference between the runs, and can by itself fail a check.", "The field's first k-mesh was too coarse, so HSE06's response is from a finer one.", "Where the gap without exact exchange is narrow or closed, as it is here, HSE06's electronic permittivity can be far off. In our test on PbS, as HSE06 relaxed it, it was 24% too low."]}, "run_times": {"this_property": ["HSE06 single point (8 atoms, 64 k-points): 12 s on 16 vCPUs (AMD EPYC).", "HSE06 DFPT permittivity and Born charges with their ground state (8 atoms, 64 k-points): 4.2 min on 16 vCPUs (AMD EPYC).", "r²SCAN DFPT permittivity and Born charges with their ground state (8 atoms, 64 k-points): 51 s on 4 vCPUs (AMD EPYC).", "r²SCAN DFPT permittivity and Born charges with their ground state (8 atoms, 192 k-points, further k-points of its own for the field's response): 28 s on 16 vCPUs (AMD EPYC).", "HSE06 DFPT permittivity and Born charges with their ground state (8 atoms, 324 k-points, further k-points of its own for the field's response): 1.9 min on 32 vCPUs (AMD EPYC).", "Together these used 2.4 vCPU-hours."]}}